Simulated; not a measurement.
{"formula": "GdTbAg2Te4", "space_group": "Cmm2", "property": "band gap", "method": {"name": "HSE06, without phonons or spin–orbit coupling, but for the values that name the coupling", "program": "our DFT code", "known_error": "In our tests on 80 compounds of Cu or Ag, HSE06 missed the measured gap by 0.35 eV on average, and was usually too narrow."}, "notes": ["Whether the gap is direct is judged in the zone of the magnetic cell, which is twice as large as the crystal's primitive cell and folds its bands.", "Real 4f levels can lie within the gap, and absorb light below it.", "That is with the moments along c, and is only an estimate, since a magnet's band edges may be other states in the two methods.", "The remaining notes are on the crystal's structure and ground state.", "Tb is calculated as trivalent, with its 4f electrons held in the core, so their moment and levels are left out. Its PAW file is pslibrary's, regenerated with an added f projector that was set by agreement with VASP.", "The ground state's values with spin–orbit coupling are our DFT code's without it, plus the changes that VASP finds in r²SCAN, since our DFT code can't add it with our PAW files that hold 4f electrons in the core.", "r²SCAN+rVV10 can choose the wrong magnetic order, or give one to a crystal that really has none."], "values": {"band_gap_eV": 1.44, "gap_type": "indirect", "least_direct_gap_eV": 1.5, "band_gap_with_spin_orbit_eV": 1.43}, "structure": {"cell": {"a": 10.078, "b": 10.08, "c": 4.654}, "sites": [["Ag", "4c", 0.25, 0.25, 0], ["Gd", "2a", 0, 0, 0.1972], ["Tb", "2b", 0, 0.5, 0.8028], ["Te", "4d", 0.2039, 0, 0.7106], ["Te", "4e", 0, 0.2979, 0.2873]], "relaxed_in": "r²SCAN+rVV10", "starting_structure": "a calculated one from the Open Quantum Materials Database"}, "ground_state": {"method": "r²SCAN+rVV10", "program": "our DFT code", "energy_above_hull_meV_per_atom": 0, "band_gap_eV": 1.08, "band_gap_with_spin_orbit_eV": 1.07, "magnetic_order_without_the_4f_moments_of_Tb": "antiferromagnetic"}, "notes_on_the_results": {"notes": ["The gap with spin–orbit coupling is HSE06's, less the 0.01 eV that the coupling takes from the gap in VASP's r²SCAN on this structure."]}, "run_times": {"this_property": ["Our DFT code, HSE06 single point with band energies (16 atoms, 18 k-points, bands at 5 k-points, spin-polarised): 9.4 min on 16 vCPUs (Intel Xeon).", "Our DFT code, PBEsol+U single point (16 atoms, 6 k-points, spin-polarised): 35 s on 4 vCPUs (Intel Xeon).", "Our DFT code, HSE06 single point (16 atoms, 18 k-points, spin-polarised): 6.4 min on 16 vCPUs (Intel Xeon).", "Together these used 4.3 vCPU-hours."]}}